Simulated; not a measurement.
{"formula": "InBr", "space_group": "Cmcm", "property": "the electronic and static permittivities, Born charges and optical vibrations at Γ", "method": {"name": "the dielectric response, starting from the crystal as relaxed in PBE+D3", "program": "our DFT code", "run_in": "PBE+D3", "as_run": ["Our DFT code calculated the response to a field and the vibrations at Γ by perturbation theory in PBE+D3, for the relaxed crystal."], "by_quantity": ["birefringence: PBE+D3, of the electrons alone, at long wavelengths; in size", "refractive index: PBE+D3, of the electrons alone, at long wavelengths"], "in_general": "Perturbation theory gives the electronic permittivity and, except in most magnets, the Born charges. Where it can't take the ground state's functional, another stands in. Harmonic vibrations give the ions' part. Against measurements, r²SCAN's electronic permittivity was typically 5% off (HSE06's 2%), at worst 31% high or 66% low, and the top frequency 3%. Across 120 crystals, r²SCAN's static permittivity was typically 4% off below 20, and 21% above. Our DFT code gives the electrons' response and force constants. A repeat uses VASP. Our own scripts take slopes where runs give only forces or Berry phases, impose symmetry and sum rules, find the modes, and apply Gonze and Lee's formulas.", "caveats": ["In our tests r²SCAN's ε∞ was 7% above measurement in GaAs, but 29% in Cu₂O, whose band edge has d states."]}, "notes": ["Our DFT code calculated the response to a field and the vibrations at Γ by perturbation theory in PBE+D3, for the relaxed crystal."], "caution": "Some of these results are doubtful; see the notes after them.", "structure": {"cell": {"a": 4.513, "b": 12.22, "c": 4.576}, "sites": [["In", "4c", 0, 0.1051, 0.25], ["Br", "4c", 0, 0.3522, 0.25]], "relaxed_in": "PBE+D3", "starting_structure": "a measured one from the Crystallography Open Database"}, "values": {"electronic_permittivity": 7.86, "static_permittivity": 36.6, "refractive_index": 2.804, "birefringence": 0.334, "lowest_optical_vibration_at_Γ_in_cm⁻¹": 24, "highest_vibration_at_Γ_without_the_longitudinal_shift_in_cm⁻¹": 98, "highest_vibration_at_Γ_with_the_longitudinal_shift_in_cm⁻¹": 131}, "notes_on_the_results": {"notes": ["Electronic permittivity ε∞, with the ions held: 6.94 along a, 7.85 along b and 8.80 along c, with a mean of 7.86. Well below the gap and above the vibrations, the mean gives a refractive index of 2.804, and the birefringence is 0.334. In PBE+D3, whose gaps are usually too narrow, the least direct gap is only 1.16 eV, so the index and the figures that follow from it may be too large. In our tests r²SCAN's ε∞ was 7% above measurement in GaAs, but 29% in Cu₂O, whose band edge has d states.", "Born charges in e, as means over directions: In +2.33, Br −2.33.", "Static permittivity, with the ions free and the cell held: 29.7 along a, 28.6 along b and 51.3 along c, with a mean of 36.6. Of the 28.7 that the ions add to the mean, 14.2 comes from the vibration at 46 cm⁻¹ (kinetic energy 59% Br and 41% In), 7.58 from that at 60 cm⁻¹ (59% Br and 41% In) and 6.93 from that at 69 cm⁻¹ (59% Br and 41% In). The polar vibrations' mean frequency, weighted by what each adds and taken over inverse squares, is 53 cm⁻¹.", "Optical vibrations at Γ, without the longitudinal shift, in cm⁻¹: 24, 46*, 50, 60*, 67, 69*, 75, 75, 98. Those marked * are infrared-active. The lowest one's kinetic energy is 96% In, and the highest one's 52% Br and 48% In. With the field that a long polar wave brings, the highest frequency in any direction is 131 cm⁻¹, and that vibration's kinetic energy is 59% Br and 41% In."], "on_the_method": {"caveats": ["In PBE+D3, whose gaps are usually too narrow, the least direct gap is only 1.16 eV, so the index and the figures that follow from it may be too large."]}}, "run_times": {"this_calculation": ["Our DFT code, PBE+D3 DFPT Γ-point phonons, permittivity and Born charges with their ground state (4 atoms, 200 k-points, 1,200-point k-mesh for the field's response in a reduced basis): 2.0 min on 4 vCPUs (AMD EPYC)."]}}